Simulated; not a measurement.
{"formula": "PdAuGa4", "space_group": "I4_1/amd", "property": "orbital make-up of the electronic states", "method": {"name": "r²SCAN, with Löwdin's projections of the states", "program": "our DFT code", "known_error": "In our tests on 61 crystals, our DFT code and VASP agreed within 0.05 eV on a centre and 1 point on a share nine times in ten, but another choice of orbitals often changes a share by 10 to 60% of itself, and typically moves a centre by 0.1 eV, or by 0.3 for an early metal's d and 0.7 for a metal's p."}, "notes": ["Our DFT code projects the states on free atoms' orbitals, made orthogonal by Löwdin's method, and our own script averages over energy, so counts and shares are approximate.", "A shell's centre is the mean energy of the middle 80% of its filled states, over all its element's atoms, and its marks are the means around their 10% and 90% points. Its count includes its share of the bonds, so a formally empty shell has one too.", "Energies are from the Fermi level, and states are counted down to −12 eV, or −17 for Ga 4s and Ga 4p. A shell may have gaps between its marks, so its centre is a mean and needn't be a level. Weight in a distant band can pull a mark far out, and the centre too.", "Densities of states are of both spins, and are converged to about 5%, except beside narrow peaks and in dips. Those at the Fermi level are averaged over about 0.1 eV, so beside a steep edge they take in its tail.", "The rest of the states lies in shells that aren't named, such as most elements' outer s, or in no orbital, as between the atoms. Most metals' empty p shells aren't projected on, so their neighbours' counts and shares take in part of that weight.", "These states are calculated without spin–orbit coupling, which would split Au 5d."], "values": {"filled_shells": {"Pd 4d": {"electrons_per_atom": 9.2, "centre_eV": -3.98, "lower_mark_eV": -5.7, "upper_mark_eV": -2.4}, "Au 5d": {"electrons_per_atom": 9.5, "centre_eV": -5.69, "lower_mark_eV": -7.1, "upper_mark_eV": -4.1}, "Ga 4s": {"electrons_per_atom": 1.2, "centre_eV": -6.43, "lower_mark_eV": -9.5, "upper_mark_eV": -1.4}, "Ga 4p": {"electrons_per_atom": 2.0, "centre_eV": -3.75, "lower_mark_eV": -8.2, "upper_mark_eV": -0.6}}, "states_at_the_fermi_level_per_eV_per_atom": 0.35, "mean_states_per_eV_per_atom_in_ranges_from_the_fermi_level": {"−1.5 to 0 eV": 0.37, "−0.3 to 0 eV": 0.35, "0 to 0.3 eV": 0.33, "0 to 1.5 eV": 0.29}, "shares_at_the_fermi_level_percent": {"Ga 4p": 61, "Ga 4s": 21, "Pd 4d": 8, "Au 5d": 4, "the rest": 6}, "states_at_the_fermi_level_per_eV_per_atom_of_its_element": {"Pd 4d": 0.18, "Au 5d": 0.085, "Ga 4s": 0.11, "Ga 4p": 0.32}}, "structure": {"origin_choice": 2, "cell": {"a": 6.026, "c": 11.955}, "sites": [["Pd", "4a", 0, 0.75, 0.125], ["Au", "4b", 0, 0.25, 0.375], ["Ga", "16f", 0.2387, 0, 0]], "relaxed_in": "r²SCAN", "starting_structure": "a calculated one from the Alexandria database"}, "ground_state": {"method": "r²SCAN", "program": "our DFT code", "energy_above_hull_meV_per_atom": 3, "magnetic_order": "none"}, "notes_on_the_results": {"notes": ["Within 1.5 eV of the Fermi level the density of states, per eV and atom and averaged over about 0.1 eV, is highest (0.45) at the lower end of that range. Within 1.5 eV of the Fermi level it is lowest (0.26) at +0.40 eV.", "The remaining notes are on the crystal's structure and ground state.", "The crystal's relaxation began in space group Imma with 12 atoms in the primitive cell, and ended within 0.03 Å of the higher symmetry of space group I4_1/amd."]}, "run_times": {"this_property": ["Our DFT code, r²SCAN single point with density of states (12 atoms, 7×7×7 k-mesh, 12×12×12 k-mesh for the density of states): 21 s on 16 vCPUs (AMD EPYC)."]}}